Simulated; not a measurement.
{"material": "amorphous SiO₂/largely crystalline HfO₂ with an oxide layer of 75% Ce and 25% Lu", "family": "dipole layers between amorphous silica and largely crystalline hafnia", "design": {"dopant": "Lu", "codopant": "Ce", "share": 75}, "added_cations_1e14_per_cm2": {"Ce": 5.44, "Lu": 1.81}, "method": "Learned potentials made this structure. NEP89 quenched the two films, and PET-MAD relaxed them, and then, with every mass set to 25 u, melted the middle of the stack at 5000 K, held it at 3200 K for 4.5 ps, cooled it to 1400 K in 9 ps and then to 100 K, and relaxed it. r²SCAN at 500 eV (PAW, Γ point, dipole correction) then relaxed it for up to 12 steps, towards 0.12 eV/Å. Atoms tagged 0 stayed where the potentials put them, and those tagged 2 moved as one body. The undoped stacks' and crystalline oxides' values were calculated beforehand in the DFT code, with the same PAW files. A threshold shift is the vacuum step of a blank, which is the same stack with a layer of HfO₂, less this stack's.", "check_against_measurements": "This method missed its check: for six elements, differences between mean shifts were 0.32 V off, where 0.25 was allowed and predicting no change gives 0.44. That supports a large change's direction, and not its size. The other quantities are unchecked. No measured shift was compared for Ce. No measured shift was compared for Lu.", "limits": "There is no silicon channel, gate metal or fixed charge, and the layer was put at the interface by hand. The potentials have no explicit long-range electrostatics. PET-MAD's energies favour large dipoles more than r²SCAN's do, so it probably exaggerates differences between layers. The slab's free faces can set its gap. The melt's height is fixed by an assumed volume for each oxide, which the added thickness mostly repeats.", "note": "This is one small glass. Its step scatters from glass to glass by 0.6 to 1.2 V, depending on the layer, so only the mean of many is a prediction. A state's shares are as the DFT code divides it among the atoms, and another division would give other shares.", "zero_of_the_shifts": "The blank only adds HfO₂ to HfO₂, which should shift nothing, yet its vacuum step lies 0.26 ± 0.05 V from that of the stack with no layer, for an unknown cause. So the zero of these shifts is unsure by about that much, and those from the blank were mostly more negative than the measured ones.", "threshold_shift_of_all_cells_V": {"mean": -0.427, "standard_error": 0.062, "cells": 127, "mean_from_the_stack_with_no_layer": -0.159}, "r2SCAN": {"vacuum_step_hafnia_less_silica_eV": -1.665, "slab_gap_eV": 0.773, "highest_filled_state_shares": {"O": 0.86, "Si": 0.04, "Hf": 0.0, "Lu": 0.09, "Ce": 0.0}, "lowest_empty_state_shares": {"O": 0.03, "Si": 0.0, "Hf": 0.0, "Lu": 0.0, "Ce": 0.97}, "threshold_shift_V": 0.02, "largest_force_left_eV_per_angstrom": 0.092, "dopants": {"Ce": {"effective_coordination_number": 4.47, "oxygen_bond_angstrom": 2.209, "share_of_its_oxygens_on_Si": 0.43, "share_of_its_oxygens_on_Hf": 0.39}, "Lu": {"effective_coordination_number": 4.49, "oxygen_bond_angstrom": 2.153, "share_of_its_oxygens_on_Si": 0.8, "share_of_its_oxygens_on_Hf": 0.2}}, "Si_O_Si_bridges": 40, "oxygens_on_one_Si": 16, "O_O_bonds": 0}, "structure_from_the_learned_potentials": {"cell_angstrom": [10.5, 10.5, 29.0], "elements": "O Si Si O O Si Si O O Si O O Si O O O O O Si O O O O O O O O O Si O O Si O O O Si Si O O O Si O O O Si O O Si O O Si Si Si O Si O O O O Si O O Si Si Si O Si Si O O O O O O Hf O Hf Hf O O O O Hf Hf O Hf O O O O O O Hf Hf O O Hf Hf O O Hf O O Hf Hf O O O O Hf Hf O O Hf O O Hf O O O O O Hf O O Hf O Hf O Hf O O O O Hf O O O Hf O O O O Hf O Lu O O O Lu Ce O O O Ce O Ce Ce Ce O O O O O O Ce O", "tags": "01110100000101101000111101010101000000001111011110100011100101011101100111221122212122111222121122112212222111121121112212121211122222121122112111111111111111111111111", "positions_angstrom": [[0.079, 10.281, 7.416], [7.657, 6.088, 15.83], [9.992, 6.363, 11.165], [1.099, 3.665, 9.557], [1.404, 2.57, 7.212], [7.133, 2.901, 8.869], [5.028, 10.358, 6.78], [2.867, 2.865, 5.102], [10.083, 4.404, 7.435], [9.795, 4.608, 5.824], [2.537, 8.238, 8.184], [8.334, 8.968, 15.907], [1.362, 2.436, 5.59], [8.475, 9.546, 11.815], [6.764, 1.407, 9.56], [9.0, 10.304, 5.256], [8.616, 7.202, 10.75], [5.268, 10.115, 8.359], [1.043, 3.939, 8.012], [8.203, 4.44, 5.473], [8.721, 9.14, 8.993], [4.725, 4.44, 11.824], [0.006, 7.103, 12.624], [0.768, 9.081, 9.81], [4.459, 1.349, 6.476], [0.395, 0.176, 11.892], [0.972, 0.906, 5.2], [3.982, 5.373, 9.425], [0.024, 10.211, 5.778], [7.092, 3.898, 13.24], [4.045, 9.175, 6.247], [9.386, 0.269, 12.366], [6.815, 3.069, 7.256], [0.403, 8.743, 5.257], [2.076, 5.134, 7.617], [9.358, 0.05, 8.468], [3.682, 5.298, 7.839], [0.218, 3.483, 5.063], [10.279, 6.094, 5.374], [7.656, 1.917, 5.137], [4.624, 4.136, 10.234], [0.041, 1.906, 15.165], [0.109, 5.116, 14.567], [2.3, 0.631, 10.283], [0.621, 7.326, 5.997], [6.098, 3.877, 9.677], [8.69, 1.731, 12.304], [5.914, 0.041, 9.749], [6.565, 9.156, 10.311], [2.228, 7.192, 5.786], [1.507, 9.9, 10.987], [4.264, 2.882, 5.948], [7.805, 0.562, 6.002], [8.265, 0.832, 7.547], [10.095, 6.561, 14.11], [8.544, 3.36, 9.346], [9.657, 4.869, 11.646], [6.435, 10.212, 5.998], [4.238, 3.925, 7.205], [0.145, 0.299, 14.994], [4.31, 6.599, 7.085], [0.646, 6.614, 10.013], [3.308, 7.849, 6.795], [3.517, 1.442, 10.903], [1.078, 7.784, 8.893], [9.756, 0.917, 9.717], [7.058, 3.302, 5.685], [8.122, 8.707, 10.42], [3.799, 2.752, 10.013], [5.545, 3.432, 5.068], [0.199, 7.421, 7.582], [8.467, 6.598, 14.392], [10.145, 7.339, 20.248], [3.416, 6.506, 14.072], [4.326, 3.841, 22.411], [0.444, 3.844, 23.885], [5.268, 9.147, 19.76], [2.248, 9.962, 17.334], [5.741, 5.596, 21.928], [3.212, 5.591, 22.123], [2.886, 0.34, 23.933], [6.199, 4.873, 18.385], [6.989, 2.09, 23.511], [0.515, 5.617, 19.696], [8.463, 5.591, 22.123], [6.99, 9.089, 23.511], [4.416, 3.684, 20.254], [9.129, 2.758, 17.835], [4.078, 6.207, 17.4], [8.135, 7.339, 23.935], [5.695, 3.844, 23.883], [5.738, 2.094, 21.926], [5.243, 1.268, 15.898], [1.741, 9.088, 23.513], [3.283, 0.891, 16.225], [9.931, 3.996, 20.253], [1.74, 5.59, 23.514], [4.327, 7.341, 22.412], [3.92, 9.18, 18.232], [2.394, 3.902, 15.775], [1.74, 2.09, 23.511], [0.444, 0.344, 23.884], [7.286, 2.723, 19.611], [9.577, 3.841, 22.411], [9.576, 7.342, 22.411], [0.444, 7.345, 23.887], [0.49, 2.095, 21.928], [5.973, 7.745, 12.979], [0.283, 9.983, 16.376], [9.928, 7.983, 16.995], [4.536, 5.465, 19.299], [3.213, 9.09, 22.123], [1.524, 0.145, 19.027], [7.201, 3.337, 17.53], [8.136, 0.34, 23.934], [2.382, 5.314, 19.123], [9.195, 2.26, 19.669], [6.201, 6.82, 15.547], [2.885, 7.338, 23.936], [3.212, 2.092, 22.122], [6.591, 0.166, 19.22], [8.462, 9.091, 22.123], [7.419, 9.936, 17.499], [2.886, 3.84, 23.937], [4.323, 0.376, 20.323], [9.576, 0.342, 22.41], [6.312, 8.306, 18.191], [5.411, 1.976, 19.742], [7.604, 4.469, 15.836], [4.325, 0.342, 22.41], [5.694, 0.345, 23.884], [0.491, 5.595, 21.929], [8.462, 2.092, 22.121], [5.694, 7.344, 23.887], [0.226, 9.315, 19.743], [0.49, 9.094, 21.927], [0.219, 5.926, 17.692], [4.571, 7.267, 20.249], [6.991, 5.59, 23.513], [5.741, 9.094, 21.928], [2.408, 8.982, 11.923], [5.281, 2.352, 17.729], [8.136, 3.84, 23.936], [4.805, 7.97, 16.774], [6.235, 0.613, 13.952], [10.071, 2.824, 10.577], [3.031, 8.461, 15.92], [9.134, 9.231, 18.394], [4.807, 2.748, 14.613], [2.19, 8.376, 13.891], [5.227, 5.829, 13.486], [4.864, 0.489, 10.914], [5.755, 9.682, 16.029], [9.574, 0.389, 20.315], [2.31, 2.309, 14.332], [0.415, 7.57, 15.11], [2.058, 5.704, 16.607], [9.415, 3.469, 13.771], [5.97, 2.328, 12.703], [9.418, 10.33, 13.976], [1.582, 0.016, 14.273], [0.686, 2.935, 12.855], [1.131, 8.285, 18.109], [7.217, 1.309, 16.627], [8.433, 6.647, 17.08], [7.115, 9.047, 14.127], [3.477, 1.85, 12.467]]}, "structure_after_r2SCAN": {"cell_angstrom": [10.5, 10.5, 29.0], "elements": "O Si Si O O Si Si O O Si O O Si O O O O O Si O O O O O O O O O Si O O Si O O O Si Si O O O Si O O O Si O O Si O O Si Si Si O Si O O O O Si O O Si Si Si O Si Si O O O O O O Hf O Hf Hf O O O O Hf Hf O Hf O O O O O O Hf Hf O O Hf Hf O O Hf O O Hf Hf O O O O Hf Hf O O Hf O O Hf O O O O O Hf O O Hf O Hf O Hf O O O O Hf O O O Hf O O O O Hf O Lu O O O Lu Ce O O O Ce O Ce Ce Ce O O O O O O Ce O", "tags": "01110100000101101000111101010101000000001111011110100011100101011101100111221122212122111222121122112212222111121121112212121211122222121122112111111111111111111111111", "positions_angstrom": [[0.079, 10.281, 7.416], [7.783, 6.36, 15.835], [10.039, 6.432, 11.189], [1.128, 3.673, 9.559], [1.404, 2.57, 7.212], [7.134, 2.933, 8.86], [5.028, 10.358, 6.78], [2.867, 2.865, 5.102], [10.083, 4.404, 7.435], [9.795, 4.608, 5.824], [2.537, 8.238, 8.184], [8.465, 9.184, 15.917], [1.362, 2.436, 5.59], [8.536, 9.619, 11.826], [6.762, 1.447, 9.556], [9.0, 10.304, 5.256], [8.643, 7.253, 10.816], [5.268, 10.115, 8.359], [1.043, 3.939, 8.012], [8.203, 4.44, 5.473], [8.752, 9.137, 9.012], [4.81, 4.576, 11.853], [0.097, 7.187, 12.612], [0.809, 9.106, 9.815], [4.459, 1.349, 6.476], [0.483, 0.23, 11.867], [0.972, 0.906, 5.2], [3.992, 5.41, 9.426], [0.024, 10.211, 5.778], [7.216, 4.005, 13.184], [4.045, 9.175, 6.247], [9.476, 0.341, 12.329], [6.815, 3.069, 7.256], [0.403, 8.743, 5.257], [2.076, 5.134, 7.617], [9.358, 0.05, 8.468], [3.682, 5.298, 7.839], [0.218, 3.483, 5.063], [10.279, 6.094, 5.374], [7.656, 1.917, 5.137], [4.664, 4.223, 10.265], [0.168, 2.051, 15.116], [0.155, 5.256, 14.572], [2.362, 0.688, 10.266], [0.621, 7.326, 5.997], [6.131, 3.924, 9.704], [8.797, 1.816, 12.289], [5.928, 0.067, 9.735], [6.602, 9.211, 10.339], [2.228, 7.192, 5.786], [1.58, 9.938, 10.954], [4.264, 2.882, 5.948], [7.805, 0.562, 6.002], [8.265, 0.832, 7.547], [10.213, 6.726, 14.127], [8.55, 3.392, 9.336], [9.7, 4.935, 11.688], [6.435, 10.212, 5.998], [4.238, 3.925, 7.205], [0.275, 0.445, 14.934], [4.31, 6.599, 7.085], [0.658, 6.643, 10.014], [3.308, 7.849, 6.795], [3.569, 1.478, 10.929], [1.084, 7.802, 8.883], [9.744, 0.926, 9.725], [7.058, 3.302, 5.685], [8.152, 8.752, 10.448], [3.86, 2.824, 10.107], [5.545, 3.432, 5.068], [0.199, 7.421, 7.582], [8.588, 6.852, 14.4], [10.323, 7.692, 20.219], [3.593, 6.638, 14.102], [4.519, 4.212, 22.385], [0.637, 4.215, 23.859], [5.434, 9.502, 19.75], [2.402, 10.222, 17.298], [5.934, 5.967, 21.902], [3.405, 5.962, 22.097], [3.079, 0.71, 23.908], [6.369, 5.16, 18.367], [7.183, 2.461, 23.485], [0.715, 5.97, 19.726], [8.656, 5.962, 22.097], [7.184, 9.46, 23.486], [4.598, 4.032, 20.232], [9.315, 3.102, 17.798], [4.259, 6.498, 17.393], [8.328, 7.71, 23.909], [5.888, 4.215, 23.857], [5.932, 2.465, 21.9], [5.398, 1.54, 15.875], [1.934, 9.459, 23.487], [3.426, 1.158, 16.137], [10.108, 4.371, 20.218], [1.933, 5.961, 23.488], [4.52, 7.712, 22.386], [4.084, 9.524, 18.204], [2.551, 4.127, 15.752], [1.933, 2.461, 23.485], [0.638, 0.714, 23.859], [7.476, 3.029, 19.564], [9.771, 4.212, 22.385], [9.77, 7.713, 22.386], [0.637, 7.716, 23.861], [0.683, 2.466, 21.902], [6.115, 7.863, 13.021], [0.417, 10.166, 16.334], [10.099, 8.223, 17.016], [4.751, 5.805, 19.307], [3.406, 9.461, 22.097], [1.662, 0.487, 18.933], [7.37, 3.62, 17.5], [8.329, 0.71, 23.908], [2.572, 5.621, 19.083], [9.393, 2.62, 19.644], [6.352, 7.14, 15.56], [3.078, 7.708, 23.91], [3.405, 2.463, 22.096], [6.765, 0.5, 19.186], [8.655, 9.462, 22.097], [7.591, 10.234, 17.504], [3.079, 4.211, 23.911], [4.502, 0.737, 20.294], [9.769, 0.712, 22.384], [6.479, 8.621, 18.191], [5.585, 2.334, 19.724], [7.637, 4.752, 15.776], [4.519, 0.712, 22.384], [5.887, 0.716, 23.858], [0.684, 5.966, 21.903], [8.656, 2.463, 22.095], [5.887, 7.715, 23.861], [0.391, 9.67, 19.72], [0.684, 9.465, 21.901], [0.41, 6.22, 17.704], [4.736, 7.628, 20.221], [7.184, 5.961, 23.487], [5.934, 9.465, 21.902], [2.506, 9.047, 11.895], [5.433, 2.636, 17.678], [8.329, 4.211, 23.91], [4.97, 8.27, 16.795], [6.397, 0.8, 13.897], [10.078, 2.85, 10.546], [3.208, 8.7, 15.895], [9.3, 9.524, 18.373], [4.951, 2.952, 14.524], [2.351, 8.52, 13.896], [5.393, 5.945, 13.523], [4.9, 0.516, 10.918], [5.913, 9.971, 16.008], [9.751, 0.747, 20.277], [2.42, 2.486, 14.321], [0.576, 7.724, 15.102], [2.244, 5.899, 16.672], [9.512, 3.614, 13.714], [6.055, 2.446, 12.618], [9.534, 10.445, 13.952], [1.712, 0.156, 14.228], [0.824, 3.069, 12.841], [1.315, 8.572, 18.108], [7.387, 1.6, 16.578], [8.602, 6.871, 17.077], [7.251, 9.223, 14.165], [3.564, 1.876, 12.498]]}, "run_times": ["melt and quench of 2 cells with the learned potential PET-MAD, 64 runs (167 atoms): 2,022 to 11,481 s each on 4 vCPUs (AMD EPYC, Intel Xeon).", "r²SCAN relaxation, 128 runs (167 atoms): 419 to 11,751 s each on 16 vCPUs (AMD EPYC, Intel Xeon).", "HSE06 single point, 4 runs (167 atoms): 603 to 1,278 s each on 16 vCPUs (AMD EPYC, Intel Xeon)."]}